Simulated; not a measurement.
{"formula": "YMg2In", "space_group": "F-43m", "property": "orbital make-up of the electronic states", "method": {"name": "r²SCAN, with Löwdin's projections of the states", "program": "our DFT code", "known_error": "In our tests on 61 crystals, our DFT code and VASP agreed within 0.05 eV on a centre and 1 point on a share nine times in ten, but another choice of orbitals often changes a share by 10 to 60% of itself, and typically moves a centre by 0.1 eV, or by 0.3 for an early metal's d and 0.7 for a metal's p."}, "notes": ["Our DFT code projects the states on free atoms' orbitals, made orthogonal by Löwdin's method, and our own script averages over energy, so counts and shares are approximate.", "A shell's centre is the mean energy of the middle 80% of its filled states, over all its element's atoms, and its marks are the means around their 10% and 90% points. Its count includes its share of the bonds, so a formally empty shell has one too.", "Energies are from the Fermi level, and states are counted down to −17 eV. A shell may have gaps between its marks, so its centre is a mean and needn't be a level. Weight in a distant band can pull a mark far out, and the centre too.", "Densities of states are of both spins, and are converged to about 5%, except beside narrow peaks and in dips. Those at the Fermi level are averaged over about 0.1 eV, so beside a steep edge they take in its tail.", "The rest of the states lies in shells that aren't named, such as most elements' outer s, or in no orbital, as between the atoms. Most metals' empty p shells aren't projected on, so their neighbours' counts and shares take in part of that weight.", "The d shell of Y is wide enough to take in part of the neighbours' states, so its weight in the filled states and at the Fermi level can be too high.", "These states are calculated without spin–orbit coupling, which would split In 5p."], "caution": "The crystal's structure or ground state is in some doubt; see the notes after the results.", "structure": {"cell": {"a": 7.267}, "sites": [["Y", "4a", 0, 0, 0], ["Mg", "4b", 0.5, 0.5, 0.5], ["Mg", "4c", 0.25, 0.25, 0.25], ["In", "4d", 0.75, 0.75, 0.75]], "relaxed_in": "r²SCAN", "starting_structure": "a calculated one from the Open Quantum Materials Database"}, "values": {"filled_shells": {"Y 4d": {"electrons_per_atom": 2.7, "centre_eV": -2.15, "lower_mark_eV": -4.9, "upper_mark_eV": -0.5}, "In 5s": {"electrons_per_atom": 1.3, "centre_eV": -6.38, "lower_mark_eV": -7.6, "upper_mark_eV": -3.8}, "In 5p": {"electrons_per_atom": 3.1, "centre_eV": -2.71, "lower_mark_eV": -4.7, "upper_mark_eV": -1.2}}, "states_at_the_fermi_level_per_eV_per_atom": 0.27, "mean_states_per_eV_per_atom_in_ranges_from_the_fermi_level": {"−1.5 to 0 eV": 0.29, "−0.3 to 0 eV": 0.19, "0 to 0.3 eV": 0.43, "0 to 1.5 eV": 0.81}, "shares_at_the_fermi_level_percent": {"Y 4d": 52, "In 5p": 10, "In 5s": 2, "the rest": 36}, "states_at_the_fermi_level_per_eV_per_atom_of_its_element": {"Y 4d": 0.56, "In 5s": 0.022, "In 5p": 0.11}}, "ground_state": {"method": "r²SCAN", "program": "our DFT code", "energy_above_hull_meV_per_atom": 114, "magnetic_order": "none"}, "notes_on_the_results": {"notes": ["Within 1.5 eV of the Fermi level the density of states, per eV and atom and averaged over about 0.1 eV, is highest (1.54) at the upper end of that range. Within 1.5 eV of the Fermi level it is lowest (0.17) at −0.20 eV.", "The remaining notes are on the crystal's structure and ground state.", "Another structure of this formula, one from Alexandria in space group P4/mmm, lies 70 meV per atom below the crystal."]}, "run_times": {"this_property": ["Our DFT code, r²SCAN single point with density of states (4 atoms, 9×9×9 k-mesh, 16×16×16 k-mesh for the density of states): 17 s on 4 vCPUs (Intel Xeon)."]}}